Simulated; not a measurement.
{"formula": "LaY0.875In0.125O3", "space_group": "Pnma", "property": "random alloy", "of": {"alloy": "LaY1-xInxO3", "x": 0.125}, "method": {"name": "r²SCAN on a special quasirandom cell of 120 atoms, at 0 K and without the entropy of mixing; the gap is HSE06's without spin–orbit coupling, self-consistent on one k-point, plus what a dense mesh adds in the end members, and with degenerate band edges averaged", "program": "The DFT code, and icet 4.0 for the arrangement", "known_error": "In our tests on crystals other than halides to which it gave 4 to 6 eV, HSE06 missed 14 measured band gaps by 0.4 eV on average, nearly always too narrow, and 28 edges of absorption by as much, either way."}, "notes": ["A point with no name holds a band edge of an end member, and in the alloy may lie on a valley's slope.", "In our tests two codes' mixing energies differed by up to 1.3 meV per atom, which here would be 0.06 eV in the interaction parameter.", "The cell holds only 3 In atoms, so it is a rough stand-in for a random alloy, above all for the bowing.", "The distances are means over each shared site's 6 nearest atoms.", "Coordinates of k are in the reciprocal axes of the conventional cell."], "values": {"band_gap_eV": 5.95, "band_gap_with_spin_orbit_eV": 5.95, "gap_type": "indirect", "valence_top_at": "near k = (0.12, 0.03, 0.3)", "conduction_bottom_at": "Γ", "least_direct_gap_eV": 6.07, "gaps_to_the_conduction_edge_at_other_points_eV": {"zone-boundary point k = (0, 0.5, 0.5)": 6.48, "zone-boundary point k = (0.5, 0, 0.5)": 6.56, "near k = (0.4, 0.22, 0)": 6.62}, "bowing_at_this_x_eV": 2.0, "end_members_gaps_in_this_structure_eV": {"LaYO3": 6.33, "LaInO3": 4.31}, "mixing_energy_meV_per_atom": 1.9, "interaction_parameter_eV_per_shared_site": 0.086, "formation_energy_eV_per_atom": -3.639, "density_g_per_cm3": 6.13, "volume_Å3_per_atom": 15.13, "volume_above_vegards_law_percent": 0.0, "mean_nearest_neighbour_distances_Å": {"Y–O": 2.26, "In–O": 2.2}}, "structure": {"cell": {"a": 6.072, "b": 8.495, "c": 5.865}, "sites": [["La", "4c", 0.0497, 0.25, 0.4844], [{"Y": 0.875, "In": 0.125}, "4a", 0, 0, 0], ["O", "4c", 0.4423, 0.25, 0.6276], ["O", "8d", 0.1945, 0.5679, 0.6926]], "relaxed_in": "r²SCAN", "starting_structure": "one between the relaxed LaYO3 and LaInO3, both begun in the structure of LaYO3, which is a calculated one from the Materials Project"}, "ground_state": {"method": "r²SCAN", "program": "dft", "energy_above_hull_meV_per_atom": 16}, "notes_on_the_results": {"notes": ["The bowing is of the gap from near k = (0.12, 0.03, 0.3) to Γ, which is 6.40 eV in LaYO3 and 4.53 in LaInO3.", "Among measured and predicted phases the hull is of La2O3 (P-3m1), Y2O3 (Ia-3) and LaInO3 (Pnma), and lies 14 meV per atom below the end members in this structure, from which the mixing energy is taken.", "The structure is the supercell's average, in LaYO3's symmetry, and the atoms lie up to 0.13 Å from its sites. A learned potential took the relaxation's first steps, and DFT finished it.", "The formation energy is relative to double hcp La, hcp Y (ferromagnetic in r²SCAN, unlike the real metal; the moments lower that metal by about 40 meV per Y atom), tetragonal In and O₂ molecules."]}, "run_times": {"this_property": ["r²SCAN single point, 2 runs (20 atoms): 12 s (36 k-points, spin-polarised) and 16 s (144 k-points) on 4 vCPUs (Intel Xeon 6975P-C).", "r²SCAN relaxation (20 atoms, 36 k-points, 6 steps): 36 s on 4 vCPUs (Intel Xeon Platinum 8259CL).", "r²SCAN single point with band energies, 3 runs (20 atoms, 36 k-points): from 12 s (bands at 15 k-points) to 22 s (bands at 36 k-points) on 4 vCPUs, summing to 54 s.", "The learned potential PET-MAD, first guess at the structure, which DFT may not use (20 atoms): 12 s on 4 vCPUs (AMD EPYC).", "r²SCAN single point, 5 runs (20 atoms): from 19 s (48 k-points) to 35 s (150 k-points) on 4 vCPUs (Intel Xeon), summing to 2.1 min.", "r²SCAN relaxation, 3 runs (20 atoms): from 15 s (24 k-points, 2 steps) to 25 s (24 k-points, 6 steps) on 4 vCPUs (Intel Xeon), summing to 63 s.", "r²SCAN relaxation (120 atoms, 2×2×2 k-mesh, 5 steps): 3.5 min on 16 vCPUs (Intel Xeon).", "r²SCAN single point with band energies, 2 runs: 12 s (20 atoms, 36 k-points, bands at 72 k-points) and 1.8 min (120 atoms, 1 k-point, bands at 9 k-points) on 16 vCPUs (Intel Xeon).", "r²SCAN single point with band energies, 3 runs (20 atoms): from 9 s (6 k-points, bands at 5 k-points) to 15 s (36 k-points, bands at 4 k-points) on 4 vCPUs (Intel Xeon), summing to 34 s.", "The learned potential PET-MAD, relaxations of the shaken end members, with the choice of their supercell (120 atoms): 64 s on 4 vCPUs (AMD EPYC).", "HSE06 single point with band energies, 4 runs (20 atoms, bands at 5 k-points): from 28 s (24 k-points) to 63 s (6 k-points) on 16 vCPUs (Intel Xeon), summing to 2.6 min.", "icet and the learned potential PET-MAD, search for a special quasirandom structure, and its relaxation to start DFT from (120 atoms): 85 s on 4 vCPUs (AMD EPYC).", "r²SCAN+SOC single point with band energies, 2 runs (20 atoms, 6 k-points, bands at 5 k-points): 13 to 15 s each on 16 vCPUs (Intel Xeon).", "HSE06 single point with unfolded bands (120 atoms, 1 k-point, bands at 5 k-points): 2.4 h on 16 vCPUs (Intel Xeon).", "Together these used 41 vCPU-hours.", "Its runs, timed or not, include those on its pure end members."]}}